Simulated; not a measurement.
{"material": "PdSn₃ on InAlAs₂(001)", "family": "metallic compounds on III–V and II–VI semiconductors", "design": {"semiconductor": "InAlAs2", "face": "(001)", "contact": "PdSn3"}, "name": "PdSn₃ on InAlAs₂(001)", "semiconductor": "InAlAs2", "semiconductor_face": "(001)", "contact": "PdSn3", "contact_structure": "relaxed from COD 1536193", "contact_space_group": "Cmce", "spin": "none, so any magnetic order is left out", "terminating_element": null, "segregated_element": null, "method": "Periodic cells of alternating semiconductor and contact, each with two interfaces and its own orientation of the contact, which takes the strain. The learned potential PET-MAD chose each cell's endings and arrangement. Our DFT code then relaxed all but the semiconductor's middle in r²SCAN (PAW, 480 eV). A barrier joins r²SCAN's Fermi level to the bulk's HSE06 band edges through the electrostatic potential in that middle, with spin–orbit coupling in the valence edge. It and the interface energy are means of the cell's two interfaces. The interface energy is against the bulk semiconductor and the strained contact, whose strain energy is the learned potential's, at the chemical potentials given, which are in the middle of any range that is left free, and against the pure element for any added atoms. That with no reservoir has each cell at the potentials that favour it least, of those that the two crystals allow with the difference between the two mixed elements held as given. A relaxation has settled once its forces are under 0.12 eV/Å and the next step promises under 0.03 eV, or once they are under 0.35 eV/Å and two steps have gained under 0.03 eV.", "check_against_measurements": {"summary": "This method failed its comparison with measurements on such contacts. Against 47 published barriers of cleanly laid contacts on III–V crystals, nearly all pure metals and two on an antimony-covered face, it was 0.30 eV off (root mean square), and 0.19 eV too low on average. The difference between two contacts on one crystal was 0.22 eV off, which is worse than the 0.17 eV of predicting none, though the difference between two semiconductors under one metal did beat that. These compounds, the ordered alloys and interface energies are unchecked. So these values are this method's, and aren't known to be a real contact's.", "properties": {}}, "notes": ["with one cell, the barrier is that of the arrangement found, and another search could give a different one", "arsenic's chemical potential is against its layers as r²SCAN relaxed them, which lie much further apart than in grey arsenic", "every interface is clean and at 0 K; the search lets the outer 3 to 4 Å of each crystal mix, which for a reactive metal can take up most or all of the contact, as that may be only 11 Å thick", "the search is short and can miss the lowest arrangement, and the barriers have no image lowering or band bending", "the k-mesh is shifted to leave out the zone's centre, so states at a band's very edge aren't sampled; a negative barrier means that the Fermi level lies in the band, and its size is rough", "VASP supplied the band edges' small steps from the k-mesh to the true extrema, and the spin–orbit shift", "the two mixed elements' chemical potentials differ as the energies of formation of InAs and AlAs do, or as nearly as the contact allows", "InAlAs₂ is an ordered crystal, which stands for the alloy with equal parts"], "caution": "Some of these results are doubtful; see the notes after them.", "electron_barrier_eV": 0.73, "hole_barrier_eV": 0.63, "hse06_band_gap_eV": 1.36, "interface_energy_J_per_m2": 0.58, "interface_energy_with_no_reservoir_J_per_m2": 0.88, "values_are": "means over the cells", "cells_without_a_result": 0, "barrier_standard_error_eV": 0.14, "barrier_standard_error_is": "from the 0.14 eV by which such a contact's cells usually scatter", "chemical_potentials_against_the_elements_eV": {"In": -0.37, "Al": -0.85, "As": -0.37, "Pd": -0.6, "Sn": -0.2}, "cells": [{"contact_face": "(100)", "contact_strains_percent": [1.4, 0.5], "area_angstrom2": 86.3, "formula": "Al20As40In25Pd18Sn47", "electron_barrier_eV": 0.73, "hole_barrier_eV": 0.63, "interface_energy_J_per_m2": 0.58, "k_mesh": [4, 4, 1], "largest_force_eV_per_angstrom": 0.078, "relaxation_settled": true, "thickest_mixed_layer_angstrom": 0.0, "contact_atoms": 65, "contact_atoms_over_3.6_angstrom_from_the_semiconductors": 48, "structure_from_the_learned_potential": {"lattice_angstrom": [[4.156, 8.311, 0.0], [-8.311, 4.156, 0.0], [-0.328, -1.282, 43.289]], "species": ["Sn", "Sn", "Sn", "Sn", "Sn", "Sn", "Sn", "Sn", "Pd", "Pd", "Pd", "Pd", "Sn", "Sn", "Sn", "Sn", "Sn", "Sn", "Sn", "Sn", "Pd", "In", "In", "In", "In", "In", "As", "As", "As", "As", "As", "Al", "Al", "Al", "Al", "Al", "As", "As", "As", "As", "As", "In", "In", "In", "In", "In", "As", "As", "As", "As", "As", "Al", "Al", "Al", "Al", "Al", "As", "As", "As", "As", "As", "In", "In", "In", "In", "In", "As", "As", "As", "As", "As", "Al", "Al", "Al", "Al", "Al", "As", "As", "As", "As", "As", "In", "In", "In", "In", "In", "As", "As", "As", "As", "As", "Al", "Al", "Al", "Al", "Al", "As", "As", "As", "As", "As", "In", "In", "In", "In", "In", "Sn", "Pd", "Sn", "Sn", "Sn", "Sn", "Sn", "Sn", "Pd", "Pd", "Pd", "Pd", "Sn", "Sn", "Sn", "Sn", "Sn", "Sn", "Sn", "Sn", "Pd", "Pd", "Pd", "Pd", "Sn", "Sn", "Sn", "Sn", "Sn", "Sn", "Sn", "Sn", "Sn", "Sn", "Sn", "Sn", "Sn", "Sn", "Sn", "Sn", "Pd", "Pd", "Pd", "Pd"], "cartesian_positions_angstrom": [[-4.24, 11.664, -15.972], [-7.076, 6.037, -15.948], [-2.283, 1.98, -15.958], [-0.835, 8.119, -15.931], [-4.337, 8.177, -15.912], [1.32, 5.383, -15.852], [-2.19, 5.458, -15.83], [-4.948, 3.283, -15.822], [1.646, 7.884, -14.554], [-2.497, 9.845, -14.502], [-0.537, 3.723, -14.453], [-4.588, 5.694, -14.444], [-6.9, 6.442, -12.932], [-4.688, 10.941, -12.927], [0.264, 5.895, -12.912], [-1.602, 1.628, -12.888], [-3.641, 7.816, -12.846], [-0.556, 8.82, -12.752], [-2.72, 4.556, -12.69], [-5.9, 3.571, -12.615], [-5.956, 8.767, -11.922], [-2.099, 6.552, -10.42], [-2.006, 9.997, -10.218], [2.07, 6.58, -10.09], [-2.059, 1.186, -10.054], [-6.259, 6.948, -10.013], [-4.117, 6.258, -8.668], [-0.111, 6.264, -8.627], [-4.101, 2.064, -8.626], [-0.022, 2.079, -8.598], [-4.092, 10.368, -8.586], [-4.138, 4.166, -7.311], [-4.146, 8.298, -7.236], [0.085, -0.005, -7.236], [-0.078, 4.173, -7.265], [-0.022, 8.327, -7.233], [-6.171, 4.157, -5.9], [-6.268, 8.313, -5.934], [2.105, 8.304, -5.93], [-2.114, 4.161, -5.898], [-2.084, 8.311, -5.877], [-2.078, 10.389, -4.298], [-6.233, 6.233, -4.298], [2.078, 6.233, -4.298], [-2.078, 2.078, -4.298], [-2.078, 6.233, -4.298], [-4.156, 2.078, -2.695], [-4.156, 6.233, -2.695], [-4.156, 10.389, -2.695], [0.0, 2.078, -2.695], [0.0, 6.233, -2.695], [-4.156, 4.156, -1.348], [-4.156, 8.311, -1.348], [0.0, 0.0, -1.348], [0.0, 4.156, -1.348], [0.0, 8.311, -1.348], [-6.233, 4.156, 0.0], [-6.233, 8.311, 0.0], [2.078, 8.311, 0.0], [-2.078, 4.156, 0.0], [-2.078, 8.311, 0.0], [-2.078, 10.389, 1.603], [-6.233, 6.233, 1.603], [2.078, 6.233, 1.603], [-2.078, 2.078, 1.603], [-2.078, 6.233, 1.603], [-4.156, 2.078, 3.206], [-4.156, 6.233, 3.206], [-4.156, 10.389, 3.206], [0.0, 2.078, 3.206], [0.0, 6.233, 3.206], [-4.156, 4.156, 4.554], [-4.156, 8.311, 4.554], [0.0, 0.0, 4.554], [0.0, 4.156, 4.554], [0.0, 8.311, 4.554], [-6.233, 4.149, 5.913], [-6.237, 8.287, 5.902], [2.078, 8.31, 5.897], [-2.08, 4.146, 5.905], [-2.073, 8.319, 5.904], [2.071, 6.223, 7.479], [-2.084, 6.236, 7.494], [-2.081, 2.068, 7.509], [-2.051, 10.387, 7.528], [-6.258, 6.219, 7.529], [-4.169, 10.416, 9.091], [-4.156, 6.266, 9.102], [0.005, 6.171, 9.093], [0.031, 10.35, 9.15], [-0.029, 2.062, 9.16], [-4.09, 4.178, 10.424], [-4.204, 8.366, 10.444], [0.007, 8.214, 10.46], [4.112, 8.288, 10.5], [-0.0, 4.137, 10.513], [-6.195, 4.156, 11.726], [-2.12, 8.304, 11.751], [2.066, 4.186, 11.88], [-2.053, 4.225, 11.888], [2.046, 8.166, 11.9], [-1.396, 10.391, 13.166], [-2.662, 2.056, 13.283], [-5.73, 6.183, 13.296], [-2.488, 6.357, 13.489], [1.894, 6.149, 13.756], [-4.554, 8.796, 15.527], [-4.207, 6.072, 15.57], [0.119, 4.272, 15.628], [-0.68, 7.41, 15.666], [2.297, 8.622, 15.748], [-6.974, 5.487, 15.822], [-3.148, 3.547, 15.838], [-2.112, 10.438, 15.915], [0.132, 9.649, 17.341], [-1.742, 5.485, 17.343], [-6.12, 7.622, 17.393], [-3.941, 11.854, 17.405], [-4.297, 5.809, 18.375], [-4.27, 9.316, 18.663], [0.61, 5.235, 18.719], [1.908, 7.888, 18.735], [-1.628, 7.923, 18.739], [-2.157, 3.046, 18.761], [-5.615, 3.168, 18.817], [0.495, 1.75, 18.853], [-3.921, 11.72, 20.256], [-1.832, 5.493, 20.241], [0.231, 9.641, 20.238], [-5.993, 7.572, 20.255], [-3.541, 3.756, 21.639], [2.689, 5.816, 21.648], [-0.152, 7.243, 21.658], [-6.35, 5.168, 21.663], [-1.518, 0.958, 21.656], [-3.607, 7.153, 21.602], [-2.195, 9.999, 21.667], [-0.098, 3.807, 21.663], [-2.486, 11.022, 24.494], [-0.44, 4.779, 24.508], [-0.468, 8.262, 24.476], [-6.702, 6.173, 24.485], [-5.295, 8.981, 24.472], [-3.217, 2.785, 24.496], [-3.256, 6.213, 24.472], [2.99, 8.277, 24.479], [-2.877, 8.615, 25.887], [-0.808, 2.374, 25.922], [-4.961, 4.461, 25.925], [1.267, 6.53, 25.869]]}, "structure_relaxed_in_r2scan": {"lattice_angstrom": [[4.156, 8.311, 0.0], [-8.311, 4.156, 0.0], [-0.3, -1.282, 43.351]], "species": ["Sn", "Sn", "Sn", "Sn", "Sn", "Sn", "Sn", "Sn", "Pd", "Pd", "Pd", "Pd", "Sn", "Sn", "Sn", "Sn", "Sn", "Sn", "Sn", "Sn", "Pd", "In", "In", "In", "In", "In", "As", "As", "As", "As", "As", "Al", "Al", "Al", "Al", "Al", "As", "As", "As", "As", "As", "In", "In", "In", "In", "In", "As", "As", "As", "As", "As", "Al", "Al", "Al", "Al", "Al", "As", "As", "As", "As", "As", "In", "In", "In", "In", "In", "As", "As", "As", "As", "As", "Al", "Al", "Al", "Al", "Al", "As", "As", "As", "As", "As", "In", "In", "In", "In", "In", "As", "As", "As", "As", "As", "Al", "Al", "Al", "Al", "Al", "As", "As", "As", "As", "As", "In", "In", "In", "In", "In", "Sn", "Pd", "Sn", "Sn", "Sn", "Sn", "Sn", "Sn", "Pd", "Pd", "Pd", "Pd", "Sn", "Sn", "Sn", "Sn", "Sn", "Sn", "Sn", "Sn", "Pd", "Pd", "Pd", "Pd", "Sn", "Sn", "Sn", "Sn", "Sn", "Sn", "Sn", "Sn", "Sn", "Sn", "Sn", "Sn", "Sn", "Sn", "Sn", "Sn", "Pd", "Pd", "Pd", "Pd"], "cartesian_positions_angstrom": [[-4.23, 11.68, -15.949], [-7.087, 6.04, -15.977], [-2.315, 1.979, -15.945], [-0.832, 8.101, -15.89], [-4.34, 8.204, -15.939], [1.334, 5.394, -15.856], [-2.172, 5.487, -15.848], [-4.927, 3.311, -15.866], [1.684, 7.856, -14.545], [-2.441, 9.864, -14.492], [-0.538, 3.739, -14.467], [-4.554, 5.789, -14.507], [-6.906, 6.456, -12.945], [-4.682, 10.912, -12.898], [0.224, 5.884, -12.869], [-1.626, 1.634, -12.89], [-3.636, 7.825, -12.834], [-0.577, 8.808, -12.663], [-2.766, 4.514, -12.731], [-5.944, 3.61, -12.636], [-5.966, 8.767, -11.929], [-2.097, 6.427, -10.455], [-2.009, 10.139, -10.217], [2.075, 6.55, -10.051], [-2.059, 1.141, -10.068], [-6.263, 6.957, -10.009], [-4.109, 6.264, -8.66], [-0.127, 6.245, -8.612], [-4.092, 2.059, -8.615], [-0.033, 2.068, -8.605], [-4.077, 10.359, -8.55], [-4.134, 4.165, -7.301], [-4.144, 8.289, -7.219], [0.089, 0.001, -7.233], [-0.078, 4.153, -7.264], [-0.026, 8.315, -7.233], [-6.17, 4.158, -5.894], [-6.271, 8.311, -5.928], [2.104, 8.301, -5.927], [-2.109, 4.16, -5.89], [-2.081, 8.311, -5.867], [-2.078, 10.389, -4.298], [-6.233, 6.233, -4.298], [2.078, 6.233, -4.298], [-2.078, 2.078, -4.298], [-2.078, 6.233, -4.298], [-4.156, 2.078, -2.695], [-4.156, 6.233, -2.695], [-4.156, 10.389, -2.695], [0.0, 2.078, -2.695], [0.0, 6.233, -2.695], [-4.156, 4.156, -1.348], [-4.156, 8.311, -1.348], [0.0, 0.0, -1.348], [0.0, 4.156, -1.348], [0.0, 8.311, -1.348], [-6.233, 4.156, 0.0], [-6.233, 8.311, 0.0], [2.078, 8.311, 0.0], [-2.078, 4.156, 0.0], [-2.078, 8.311, 0.0], [-2.078, 10.389, 1.603], [-6.233, 6.233, 1.603], [2.078, 6.233, 1.603], [-2.078, 2.078, 1.603], [-2.078, 6.233, 1.603], [-4.156, 2.078, 3.206], [-4.156, 6.233, 3.206], [-4.156, 10.389, 3.206], [0.0, 2.078, 3.206], [0.0, 6.233, 3.206], [-4.156, 4.156, 4.554], [-4.156, 8.311, 4.554], [0.0, 0.0, 4.554], [0.0, 4.156, 4.554], [0.0, 8.311, 4.554], [-6.232, 4.149, 5.91], [-6.235, 8.292, 5.9], [2.078, 8.312, 5.892], [-2.081, 4.149, 5.903], [-2.073, 8.318, 5.9], [2.076, 6.227, 7.476], [-2.084, 6.238, 7.491], [-2.077, 2.068, 7.504], [-2.046, 10.384, 7.523], [-6.251, 6.221, 7.521], [-4.161, 10.414, 9.074], [-4.157, 6.27, 9.091], [0.006, 6.171, 9.074], [0.033, 10.349, 9.137], [-0.022, 2.066, 9.137], [-4.09, 4.178, 10.409], [-4.206, 8.369, 10.433], [0.012, 8.211, 10.444], [4.124, 8.293, 10.471], [-0.001, 4.137, 10.49], [-6.19, 4.155, 11.702], [-2.116, 8.298, 11.725], [2.06, 4.205, 11.87], [-2.051, 4.222, 11.866], [2.067, 8.158, 11.864], [-1.38, 10.383, 13.148], [-2.661, 2.039, 13.243], [-5.742, 6.185, 13.28], [-2.472, 6.354, 13.475], [1.939, 6.174, 13.748], [-4.555, 8.79, 15.51], [-4.205, 6.095, 15.554], [0.124, 4.269, 15.664], [-0.636, 7.368, 15.621], [2.307, 8.689, 15.711], [-6.971, 5.456, 15.802], [-3.215, 3.546, 15.803], [-2.146, 10.461, 15.882], [0.109, 9.631, 17.346], [-1.756, 5.499, 17.354], [-6.105, 7.61, 17.402], [-3.945, 11.87, 17.421], [-4.303, 5.788, 18.392], [-4.279, 9.322, 18.675], [0.614, 5.25, 18.721], [1.897, 7.88, 18.726], [-1.658, 7.95, 18.728], [-2.146, 3.055, 18.737], [-5.619, 3.183, 18.806], [0.478, 1.777, 18.844], [-3.917, 11.73, 20.262], [-1.823, 5.512, 20.236], [0.221, 9.646, 20.212], [-6.016, 7.582, 20.265], [-3.522, 3.745, 21.644], [2.699, 5.809, 21.675], [-0.182, 7.268, 21.685], [-6.368, 5.184, 21.675], [-1.559, 0.919, 21.682], [-3.626, 7.13, 21.606], [-2.18, 10.025, 21.7], [-0.107, 3.82, 21.674], [-2.456, 11.001, 24.536], [-0.44, 4.75, 24.513], [-0.48, 8.25, 24.516], [-6.718, 6.15, 24.506], [-5.304, 8.997, 24.515], [-3.194, 2.822, 24.499], [-3.267, 6.237, 24.462], [2.962, 8.262, 24.52], [-2.888, 8.597, 25.972], [-0.805, 2.38, 25.99], [-4.936, 4.474, 25.951], [1.24, 6.515, 25.926]]}}], "notes_on_the_results": {"notes": ["the search could add or remove atoms at the chemical potentials given, as if from a reservoir, and the interface energy includes what that gained; had the two crystals been their only source, with pure elements left over or the alloy's proportions shifted, the same cells would give 0.88 J/m², or less if those elements reacted in turn", "along (001) this ordered alloy is a stack of pure planes, and the search tried only three of each face's four endings, so which parent compound's layer meets the contact, and a surplus of up to a plane, may come from that limit or from only a slight preference"]}, "run_times": ["structure search with the learned potential PET-MAD, 2 runs (150 to 162 atoms): 574 to 736 s each on 16 vCPUs (AMD EPYC).", "r²SCAN relaxation in our DFT code (150 atoms): 211 s on 16 vCPUs (AMD EPYC).", "r²SCAN single point in our DFT code (150 atoms): 819 s on 60 vCPUs (Intel Xeon)."]}